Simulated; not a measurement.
{"formula": "Zr3Fe8Ga", "space_group": "R3m", "property": "orbital make-up of the electronic states", "method": {"name": "r²SCAN, with Löwdin's projections of the states", "program": "our DFT code", "known_error": "In our tests on 61 crystals, our DFT code and VASP agreed within 0.05 eV on a centre and 1 point on a share nine times in ten, but another choice of orbitals often changes a share by 10 to 60% of itself, and typically moves a centre by 0.1 eV, or by 0.3 for an early metal's d and 0.7 for a metal's p."}, "notes": ["Our DFT code projects the states on free atoms' orbitals, made orthogonal by Löwdin's method, and our own script averages over energy, so counts and shares are approximate.", "A shell's centre is the mean energy of the middle 80% of its filled states, over all its element's atoms, and its marks are the means around their 10% and 90% points. Its count includes its share of the bonds, so a formally empty shell has one too.", "Energies are from the Fermi level, and states are counted down to −12 eV, or −17 for Zr 4d, Ga 4s and Ga 4p. A shell may have gaps between its marks, so its centre is a mean and needn't be a level. Weight in a distant band can pull a mark far out, and the centre too.", "Densities of states are of both spins, and are converged to about 5%, except beside narrow peaks and in dips. Those at the Fermi level are averaged over about 0.1 eV, so beside a steep edge they take in its tail.", "The rest of the states lies in shells that aren't named, such as most elements' outer s, or in no orbital, as between the atoms. Most metals' empty p shells aren't projected on, so their neighbours' counts and shares take in part of that weight.", "The remaining notes are on the crystal's structure and ground state.", "r²SCAN puts the magnetic metals Cr, Fe and Co too low in energy beside many of their compounds, so one that has been made can seem unstable, most of all where that element is among its competing phases.", "r²SCAN can give a metal moments that are too large, or that the real one lacks, and can choose the wrong order."], "structure": {"cell": {"a": 4.955, "c": 24.247}, "sites": [["Zr", "3a", 0, 0, 0], ["Zr", "3a", 0, 0, 0.1279], ["Zr", "3a", 0, 0, 0.5075], ["Fe", "3a", 0, 0, 0.315], ["Fe", "3a", 0, 0, 0.8152], ["Fe", "9b", 0.1666, 0.8334, 0.398], ["Fe", "9b", 0.1675, 0.8325, 0.8993], ["Ga", "3a", 0, 0, 0.6304]], "relaxed_in": "r²SCAN", "starting_structure": "a calculated one from the Open Quantum Materials Database"}, "values": {"filled_shells": {"Zr 4d": {"electrons_per_atom": 3.2, "centre_eV": -2.29, "lower_mark_eV": -4.6, "upper_mark_eV": -0.6}, "Fe 3d": {"electrons_per_atom": 6.8, "centre_eV": -2.38, "lower_mark_eV": -4.1, "upper_mark_eV": -0.8}, "Ga 4s": {"electrons_per_atom": 1.3, "centre_eV": -6.92, "lower_mark_eV": -8.4, "upper_mark_eV": -2.4}, "Ga 4p": {"electrons_per_atom": 2.6, "centre_eV": -3.26, "lower_mark_eV": -5.6, "upper_mark_eV": -0.8}}, "states_at_the_fermi_level_per_eV_per_atom": 0.56, "mean_states_per_eV_per_atom_in_ranges_from_the_fermi_level": {"−1.5 to 0 eV": 1.2, "−0.3 to 0 eV": 0.76, "0 to 0.3 eV": 0.52, "0 to 1.5 eV": 0.77}, "shares_at_the_fermi_level_percent": {"Fe 3d": 54, "Zr 4d": 21, "Ga 4p": 6, "Ga 4s": 1, "the rest": 18}, "states_at_the_fermi_level_per_eV_per_atom_of_its_element": {"Zr 4d": 0.48, "Fe 3d": 0.45, "Ga 4s": 0.045, "Ga 4p": 0.4}}, "ground_state": {"method": "r²SCAN", "program": "our DFT code", "energy_above_hull_meV_per_atom": 57, "magnetic_order": "ferrimagnetic"}, "notes_on_the_results": {"notes": ["Within 1.5 eV of the Fermi level the density of states, per eV and atom and averaged over about 0.1 eV, is highest (1.90) at −1.25 eV. Within 1.5 eV of the Fermi level it is lowest (0.45) at +0.50 eV."]}, "run_times": {"this_property": ["Our DFT code, r²SCAN single point with density of states (12 atoms, 9×9×9 k-mesh, 16×16×16 k-mesh for the density of states, spin-polarised): 3.5 min on 16 vCPUs (AMD EPYC)."]}}